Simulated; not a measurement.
{"guest": "In", "face": "Mo(110)", "about": "In in place of Mo, from the face inwards. That bears on whether it gathers at the face of a growing film of Mo, or is buried in it. The face was cut from the crystal with a = 3.15 Å.", "method": "Plane-wave PAW DFT in VASP 6.6.1, with its usual datasets at 450 eV. rev-vdW-DF2 made the structures, from the proposals of the learned potential PET-MAD. RPBE, BEEF-vdW and r²SCAN+rVV10 are single points on those, with all lengths scaled to each one's own lattice. The face is an ideal one, in a small cell with no other defect, and energies are electronic unless they say otherwise. The slab is Mo48, 11.1 Å thick with its lowest 16 atoms held, in a cell of 0.56 nm² by 24.6 Å. Its k-mesh is 3×3 for structures and 5×5 for energies, which are extrapolated from a Gaussian smearing of 0.2 eV, and have a dipole correction. The slab's runs have no spin, and each state was tested for a magnet from one start in rev-vdW-DF2. Against rev-vdW-DF2's, lengths are +0.9% in RPBE, +0.6% in BEEF-vdW, +0.0% in r²SCAN+rVV10. The guest is counted from InH3 less 3/2 H2, in the gas, and the atom that it replaces from solid Mo.", "search": "One Mo atom was replaced in each of 3 of its planes. At each site, PET-MAD relaxed 32 starts up to 1.5 Å off the site, and DFT the lowest one or two that stayed within 2.4 Å of it and left the other atoms on theirs. Any structure in which whole planes of the film had slid was set aside, even if lower, since these values are for the unfaulted film. The guest may be lower between the atoms, on top of the face, or where a neighbour has filled the site, none of which is sought here, and nor is any barrier.", "known_errors": ["Our check against measurements, mostly quoted ones, had only lone atoms in pure metals, with no halogen and only two on a lattice site. It added the interstitials' zero-point energies. For the deepest H's energy against the enthalpy of solution in the bulk, in 14 cases (H), rev-vdW-DF2 was off by a mean 0.11 eV (24% of their mean size), and by 21% in the changes between them, which met our mark. The first figure is 42% in RPBE, 52% in BEEF-vdW and 23% in r²SCAN+rVV10. For the face's state against the deepest, beside the enthalpy of segregation, in 15 cases (C, S, Si and H), rev-vdW-DF2 was off by a mean 0.29 eV (23% of their mean size), and by 56% in the changes between them, which missed our mark. The first figure is 25% in RPBE, 25% in BEEF-vdW and 30% in r²SCAN+rVV10. Those on a lattice site were off by 0.70 eV (50%) and 0.75 eV (79%), against measurements that we had marked beforehand as weak.", "In random samples, the differences between a case's states and tops moved by a mean 0.01 eV (1% of their mean size) and at most 0.10 eV, in 174 cases, with two more k-points each way in rev-vdW-DF2. Lone atoms' formation energies then moved by a mean 0.01 eV (1% of their mean size) and at most 0.14 eV, in 171 cases. The Bader charges' grid wasn't tested.", "Our DFT code, a second code with its own datasets, differed on the energies between states and tops by a mean 0.02 eV (1% of their mean size) and at most 0.14 eV, in 122 cases, and in r²SCAN+rVV10 by a mean 0.02 eV (1% of their mean size) and at most 0.15 eV, in 122 cases. It didn't repeat the formation energies.", "On lattice sites, a larger slab moved those differences in rev-vdW-DF2 by a mean 0.11 eV (13% of their mean size) and at most 0.53 eV, in 18 cases, and the formation energies by a mean 0.09 eV (5% of their mean size) and at most 0.59 eV, in 20 cases.", "Between the atoms, a larger slab moved those differences in rev-vdW-DF2 by a mean 0.08 eV (4% of their mean size) and at most 0.37 eV, in 9 cases, and the formation energies by a mean 0.05 eV (4% of their mean size) and at most 0.20 eV, in 9 cases.", "With three times the starts, on the same potential, 1 of 119 states and 1 of 15 tops were new or over 0.05 eV lower."], "sites": [{"site_under_the_outermost_atoms_Å": 0.0, "the_guest_lies": "in the site", "formation_energy_eV": {"rev-vdW-DF2": -3.28, "RPBE": -2.74, "BEEF-vdW": -3.11, "r²SCAN+rVV10": -3.36, "range": "0.62 eV, 20% of their mean size", "signs": "agree"}, "energy_over_that_at_4.4_Å_eV": {"rev-vdW-DF2": -2.19, "RPBE": -2.13, "BEEF-vdW": -2.15, "r²SCAN+rVV10": -2.16, "range": "0.06 eV, 3% of their mean size", "signs": "agree"}, "in_rev-vdW-DF2": {"move_off_the_site_Å": 0.63, "height_over_the_clean_face's_outermost_atoms_Å": 0.63, "nearest_neighbours_Å": {"Mo": [2.91, 2.91, 2.91, 2.91, 3.15, 3.15, 3.19, 3.19, 3.52, 3.52]}, "bader_charge_e": -0.1, "largest_move_of_a_film_atom_Å": 0.12, "it_and_its_neighbours_Å": "In 0.00 0.00 0.63; Mo -0.04 -2.83 -0.03; Mo 2.66 0.98 -0.03; Mo 0.04 2.83 -0.03; Mo -2.66 -0.98 -0.03; Mo 2.52 -1.78 0.03; Mo -2.52 1.78 0.03; Mo 1.29 -0.91 -2.14; Mo -1.29 0.91 -2.14; Mo -1.27 -1.80 -2.12; Mo 1.27 1.80 -2.12"}}, {"site_under_the_outermost_atoms_Å": 2.1, "the_guest_lies": "in the site", "formation_energy_eV": {"rev-vdW-DF2": -0.89, "RPBE": -0.4, "BEEF-vdW": -0.75, "r²SCAN+rVV10": -0.98, "range": "0.58 eV, 77% of their mean size", "signs": "agree"}, "energy_over_that_at_4.4_Å_eV": {"rev-vdW-DF2": 0.2, "RPBE": 0.21, "BEEF-vdW": 0.21, "r²SCAN+rVV10": 0.21, "range": "0.01 eV, 5% of their mean size", "signs": "agree"}, "in_rev-vdW-DF2": {"move_off_the_site_Å": 0.01, "height_over_the_clean_face's_outermost_atoms_Å": -2.11, "nearest_neighbours_Å": {"Mo": [2.8, 2.8, 2.8, 2.8, 2.81, 2.81, 2.81, 2.81, 3.06, 3.06, 3.13, 3.13, 3.15, 3.15]}, "bader_charge_e": -0.02, "largest_move_of_a_film_atom_Å": 0.18, "it_and_its_neighbours_Å": "In 0.00 0.00 -2.11; Mo -2.63 -0.96 -2.10; Mo 0.02 2.80 -2.10; Mo -0.02 -2.80 -2.10; Mo 2.63 0.96 -2.10; Mo -1.40 0.99 0.11; Mo 1.40 -0.99 0.11; Mo -1.32 0.93 -4.42; Mo 1.32 -0.93 -4.42; Mo -1.29 -1.83 -0.03; Mo 1.29 1.83 -0.03; Mo -2.55 1.81 -2.10; Mo 2.55 -1.81 -2.10; Mo -1.28 -1.82 -4.35; Mo 1.28 1.82 -4.35"}}, {"site_under_the_outermost_atoms_Å": 4.4, "the_guest_lies": "in the site", "formation_energy_eV": {"rev-vdW-DF2": -1.1, "RPBE": -0.61, "BEEF-vdW": -0.95, "r²SCAN+rVV10": -1.19, "range": "0.58 eV, 60% of their mean size", "signs": "agree"}, "in_rev-vdW-DF2": {"move_off_the_site_Å": 0.01, "height_over_the_clean_face's_outermost_atoms_Å": -4.36, "nearest_neighbours_Å": {"Mo": [2.8, 2.8, 2.8, 2.8, 2.8, 2.8, 2.83, 2.83, 3.13, 3.13, 3.13, 3.13, 3.16, 3.16]}, "bader_charge_e": -0.06, "largest_move_of_a_film_atom_Å": 0.1, "it_and_its_neighbours_Å": "In 0.00 0.00 -4.36; Mo -0.02 -2.80 -4.35; Mo 2.64 0.95 -4.35; Mo -2.64 -0.95 -4.35; Mo 0.02 2.80 -4.35; Mo 1.32 -0.94 -6.65; Mo -1.32 0.94 -6.65; Mo 1.32 -0.93 -2.04; Mo -1.32 0.93 -2.04; Mo 2.56 -1.81 -4.35; Mo -2.56 1.81 -4.35; Mo -1.28 -1.81 -6.57; Mo 1.28 1.81 -6.57; Mo -1.28 -1.81 -2.11; Mo 1.28 1.81 -2.11"}}], "run_times": ["rev-vdW-DF2 single points on a crystal at several volumes in VASP (1 atoms): 353 s on 16 vCPUs (AMD EPYC).", "RPBE single points on a crystal at several volumes in VASP (1 atoms): 25 s on 16 vCPUs (AMD EPYC).", "BEEF-vdW single points on a crystal at several volumes in VASP (1 atoms): 420 s on 16 vCPUs (AMD EPYC).", "r²SCAN+rVV10 single points on a crystal at several volumes in VASP (1 atoms): 94 s on 16 vCPUs (AMD EPYC).", "a search with the learned potential PET-MAD, 4 runs (48 atoms): 31 to 73 s each on 16 vCPUs (AMD EPYC, Intel Xeon).", "rev-vdW-DF2 relaxation of a slab in VASP, with the learned potential PET-MAD choosing the steps, 5 runs (48 atoms): 796 to 1,167 s each on 16 vCPUs (AMD EPYC, Intel Xeon).", "rev-vdW-DF2 single point on a slab in VASP, with Bader's charges by critic2, 4 runs (48 atoms): 569 to 1,016 s each on 16 vCPUs (AMD EPYC, Intel Xeon).", "RPBE, BEEF-vdW and r²SCAN+rVV10 single points on a slab in VASP, 4 runs (48 atoms): 3,423 to 4,448 s each on 16 vCPUs (AMD EPYC).", "rev-vdW-DF2 test for spin in VASP, 4 runs (48 atoms): 1,269 to 1,898 s each on 16 vCPUs (AMD EPYC, Intel Xeon).", "rev-vdW-DF2 relaxation of a molecule, and its single points in four functionals, in VASP, 2 runs (2 to 4 atoms): 132 to 344 s each on 16 vCPUs (AMD EPYC)."]}